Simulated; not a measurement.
{"formula": "Cs2NaSe2", "space_group": "C2/m", "property": "spin–orbit splittings at the band edges", "method": {"name": "r²SCAN with spin–orbit coupling", "program": "dft", "known_error": "In our tests on 11 semiconductors with no atom heavier than tellurium, r²SCAN's split-off energies were typically 5% under the measured ones (in Carrier and Wei, arXiv:cond-mat/0403409), while its gaps are usually too narrow, and its spin splittings have had only one test against measurement (Sakano et al., arXiv:1205.3005)."}, "notes": ["The bands, and so the gap, were made self-consistent with spin–orbit coupling, with no atom moved.", "The crystal has an inversion, which with time reversal keeps every level twofold, so no band's spins are split.", "Coordinates of k are in the reciprocal axes of the conventional cell.", "The remaining notes are on the crystal's structure and ground state.", "The gap in r²SCAN+rVV10 is typically 20 to 30% too narrow, by our tests."], "values": {"r²SCAN_gap_without_the_coupling_eV": 1.53, "r²SCAN_gap_with_the_coupling_eV": 1.48, "valence_top_at": "zone-boundary point k = (0, 0, 0.5)", "conduction_bottom_at": "zone-boundary point k = (0, 0, 0.5)", "valence_spin_splitting_meV": 0, "valence_spin_splitting_coefficient_α_eV_Å": 0, "conduction_spin_splitting_meV": 0, "conduction_spin_splitting_coefficient_α_eV_Å": 0}, "structure": {"cell": {"a": 13.638, "b": 4.964, "c": 11.815, "beta": 113.86}, "sites": [["Cs", "4i", -0.0035, 0, 0.1575], ["Cs", "4i", 0.184, 0, 0.5878], ["Na", "4i", 0.2753, 0, 0.1115], ["Se", "4i", 0.3273, 0, 0.8997], ["Se", "4i", 0.4962, 0, 0.6003]], "relaxed_in": "r²SCAN+rVV10", "starting_structure": "a calculated one from the Alexandria database"}, "ground_state": {"method": "r²SCAN+rVV10", "program": "dft", "energy_above_hull_meV_per_atom": 69, "magnetic_order": "none"}, "notes_on_the_results": {"notes": ["Without the coupling, neither edge is a threefold level that lies clear of the other bands, so no split-off energy is given."]}, "run_times": {"this_property": ["r²SCAN single point, 2 runs (10 atoms): 11 s (30 k-points) and 19 s (120 k-points) on 4 vCPUs (Intel Xeon).", "r²SCAN single point with band energies (10 atoms, 30 k-points, bands at 64 k-points): 11 s on 16 vCPUs (Intel Xeon).", "r²SCAN single point with band energies (10 atoms, 30 k-points, bands at 16 k-points): 14 s on 4 vCPUs (Intel Xeon).", "r²SCAN+SOC single point with band energies (10 atoms, 30 k-points, with a search for the band edges over many further k-points): 25 s on 16 vCPUs (Intel Xeon).", "Together these used 13 vCPU-minutes."]}}